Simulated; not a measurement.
{"formula": "BaGeO3", "space_group": "C2/c", "property": "point defect", "of": {"defect": "O vacancy", "site": ["O", "8f", 0.2212, 0.4085, 0.3885]}, "method": {"name": "HSE06 supercell at one k-point, with the atoms held where r²SCAN left them after a search in PBEsol, and corrected for its size", "program": "VASP 6.6.1, with our DFT code for the band gap and the permittivities, and pydefect 0.10.1 for the correction", "known_error": "Seven anion vacancies' levels were 0.5 eV from measured ones on average."}, "notes": ["Charges from +2 to 0 were calculated, in a supercell of 90 atoms whose images lie 11.7 Å apart. There, at one mean-value k-point, away from Γ, VASP relaxed seven defect structures with PBEsol, and then, with r²SCAN, the best at each charge that the defect held. A relaxation stops, often at its first step in the second functional, once it is predicted to gain under 4 meV more in the first or 8 meV in the second, and that gain is counted. One that runs out of steps may have up to 50 meV left. The size correction (after Kumagai and Oba) uses a static permittivity of 7.2 to 8.8 by axis. Of three sites it is on the one that is lowest at a charge of +2, by 0.05 and 0.60 eV in PBEsol. Its other charges were started only there, and on another site its levels may differ. Of the five sites that O has, only three were calculated.", "The remaining notes are on the crystal's structure and ground state.", "The gap in r²SCAN is typically 20 to 30% too narrow, by our tests."], "caution": "Some of these results are doubtful; see the notes after them.", "values": {"host_band_gap_eV": 5.42, "stable_charges": [2, 1, 0], "further_charges_may_be_stable": true, "transition_levels": [{"charges": "+2/+1", "above_valence_band_eV": 1.25, "below_conduction_band_eV": 4.17}, {"charges": "+1/0", "above_valence_band_eV": 2.07, "below_conduction_band_eV": 3.35}]}, "structure": {"cell": {"a": 13.221, "b": 7.651, "c": 11.681, "beta": 111.69}, "sites": [["Ba", "4c", 0.25, 0.25, 0], ["Ba", "8f", 0.0869, 0.2404, 0.4993], ["Ge", "4e", 0, 0.8319, 0.25], ["Ge", "8f", 0.1243, 0.4577, 0.2468], ["O", "4e", 0, 0.3635, 0.25], ["O", "8f", 0.0479, 0.069, 0.8919], ["O", "8f", 0.1093, 0.3078, 0.7484], ["O", "8f", 0.1253, 0.409, 0.1037], ["O", "8f", 0.2212, 0.4085, 0.3885]], "relaxed_in": "r²SCAN", "starting_structure": "a calculated one from the Alexandria database"}, "ground_state": {"method": "r²SCAN", "program": "our DFT code", "energy_above_hull_meV_per_atom": 0, "magnetic_order": "none"}, "notes_on_the_results": {"notes": ["VASP then ran HSE06 on three of the defect's structures and on the perfect cell, with the atoms held. Those are the states that were stable in r²SCAN or might become so, and the hybrid hasn't tested any other charge. The valence-band top is the perfect cell's highest level, moved by r²SCAN's step from its k-point to the true top, and the gap of 5.4 eV is HSE06's by our DFT code.", "As the Fermi level rises through the gap, the defect's charge goes from +2 to +1, then 0. (+2/+1) lies 1.25 eV above the valence-band top and 4.17 eV below the conduction-band bottom. (+1/0) lies 2.07 eV above the valence-band top and 3.35 eV below the conduction-band bottom. No negative state was found to be stable in the gap.", "Counting from the valence-band top, the study from r²SCAN's energies, in the same gap, has (+2/+1) at 1.13 eV; (+1/0) at 2.03 eV.", "At a charge of +2, its nearest Ge (at first 1.72 Å away) moves about 0.5 Å outwards. At a charge of +1, with one unpaired electron and 68% of the atoms' spin on one Ge and one O, its nearest Ge (at first 1.72 Å away) moves about 0.05 Å outwards. At a charge of 0, its nearest Ge (at first 1.72 Å away) moves about 0.2 Å inwards.", "No run was made at a negative charge, since the search stops where PBEsol shows no level of the defect's own for more electrons, so such a state isn't ruled out.", "The study in r²SCAN has these doubts, which the hybrid hasn't tested. At a charge of +2, the Ge that has lost its O may regain a fourth bond by sharing an anion from nearby. Two thirds of such vacancies relaxed to that form in our runs, but no starting structure had it, and this one may have missed it. Of eight that missed it and were repeated in a larger supercell, two reached it there, in zircon-type YVO₄ and ScVO₄, and their energies fell by 1.7 and 1.0 eV. So here the energy at +2 may be too high, and a level too low or missing.", "HSE06 often makes so wide a gap too narrow, by a few tenths of an eV or, in the widest, by over 2 eV, so levels may lie further from one edge or both than is given, and one just inside the true gap may be missed."]}, "run_times": {"this_property": ["Our DFT code, r²SCAN single point (30 atoms, 18 k-points): 13 s on 4 vCPUs (AMD EPYC).", "Our DFT code, HSE06 single point with band energies (30 atoms, 15 k-points, bands at 1 k-point): 3.1 min on 16 vCPUs (AMD EPYC).", "Our DFT code, r²SCAN single point with band energies (30 atoms, 42 k-points, bands at 4 k-points): 9 s on 16 vCPUs (AMD EPYC).", "Our DFT code, r²SCAN DFPT Γ-point phonons, permittivity and Born charges with their ground state (30 atoms, 18 k-points, further k-points of its own for the field's response): 1.8 min on 16 vCPUs (AMD EPYC).", "pydefect, finite-size charge corrections, 10 runs: 2 to 4 s each on 4 vCPUs (AMD EPYC), summing to 27 s.", "Its runs, timed or not, include those on the perfect crystal, and the semilocal search for the defect's structures."]}}